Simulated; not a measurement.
{"formula": "ScHfAg4", "space_group": "P4/mmm", "property": "relaxed structure and formation energy", "method": {"name": "r²SCAN", "program": "dft", "known_error": "On alloys and other crystals with few anions or none in our tests, it missed measured formation enthalpies by 0.05 eV per atom and volumes by 1.5% on average. Its competing phases and elements may have used any of our builds. Put on one zero, their energies agreed within 0.13 meV per atom in nine of ten, but about one magnetic run in fifty ended in another state."}, "notes": ["A learned potential took the relaxation's first steps, and DFT finished it. No distortion of lower symmetry was looked for, except any that an order of spins or orbitals brings, so the crystal may be unstable against one.", "The values with spin–orbit coupling rest on a further run, with no atom moved and the spins started along c. All the others leave it out.", "The hull is built from a list of measured and predicted phases of these elements, in the same method. Most of those were relaxed by a learned potential and then loosely by DFT, which in a few left the potential's cell as it was.", "In our tests the cohesive energies of 22 transition metals missed by 0.4 eV per atom on average, and a compound carries its elements' errors in proportion.", "The states at the Fermi level are averaged over about 0.1 eV.", "A label such as Ag1 counts that element's sites, in the structure's order.", "The formation energy is relative to hcp Sc (ferromagnetic in r²SCAN, unlike the real metal; the moments lower that metal by about 40 meV per Sc atom), hcp Hf and fcc Ag.", "Our list of phases has no other structure of this formula, so none was compared.", "r²SCAN can give a metal moments that are too large, or that the real one lacks, and can choose the wrong order."], "caution": "Some of these results are doubtful; see the notes after them.", "structure": {"cell": {"a": 3.523, "c": 8.917}, "sites": [["Sc", "1a", 0, 0, 0], ["Hf", "1d", 0.5, 0.5, 0.5], ["Ag", "2g", 0, 0, 0.3303], ["Ag", "2h", 0.5, 0.5, 0.168]], "relaxed_in": "r²SCAN", "before_relaxation": {"source": "a calculated one from the Open Quantum Materials Database", "space_group": "P4/mmm", "cell": {"a": 3.542, "c": 8.935}, "sites": [["Sc", "1a", 0, 0, 0], ["Hf", "1d", 0.5, 0.5, 0.5], ["Ag", "2g", 0, 0, 0.332], ["Ag", "2h", 0.5, 0.5, 0.168]]}}, "values": {"formation_energy_eV_per_atom": -0.151, "energy_above_hull_meV_per_atom": 37, "cohesive_energy_eV_per_atom": 3.8, "band_gap_eV": 0.0, "states_at_fermi_level_per_eV_per_atom": 0.27, "unenhanced_sommerfeld_coefficient_mJ_per_K2_per_mol_of_atoms": 0.64, "density_g_per_cm3": 9.82, "volume_Å3_per_atom": 18.45, "magnetic_order": "antiferromagnetic", "kind_of_order_is_decided_in_this_method": false, "net_moment_μB_per_formula_unit": 0.0, "formation_energy_with_spin_orbit_eV_per_atom": -0.153, "band_gap_with_spin_orbit_eV": 0.0, "states_at_fermi_level_with_spin_orbit_per_eV_per_atom": 0.28, "dimensions_of_bonding": 3, "is_polar": false, "nearest_neighbours_Å": {"Ag–Ag": 2.88, "Hf–Ag": 2.91, "Sc–Ag": 2.91}, "neighbours": {"Sc": "10 Ag (8 at 2.91 and 2 at 2.95 Å) and 4 Sc at 3.52 Å", "Hf": "10 Ag (8 at 2.91 and 2 at 2.96 Å) and 4 Hf at 3.52 Å", "Ag1": "5 Ag (4 at 2.88 and 1 at 3.03 Å), 4 Hf at 2.91 Å and 1 Sc at 2.95 Å", "Ag2": "5 Ag (4 at 2.88 and 1 at 3.00 Å), 4 Sc at 2.91 Å and 1 Hf at 2.96 Å"}, "lowest_mixture_of_other_formulas": [{"formula": "ScAg4", "space_group": "I4/m", "share_of_atoms": 0.417, "formation_energy_eV_per_atom": -0.187, "structure_is_from": "the Materials Project"}, {"formula": "HfAg", "space_group": "P4/nmm", "share_of_atoms": 0.333, "formation_energy_eV_per_atom": -0.11, "structure_is_from": "the Materials Project"}, {"formula": "ScAg2", "space_group": "I4/mmm", "share_of_atoms": 0.25, "formation_energy_eV_per_atom": -0.292, "structure_is_from": "the Materials Project"}], "energy_above_that_mixture_meV_per_atom": 37}, "notes_on_the_results": {"notes": ["The magnetic order is undecided, since the lowest states are too close to rank with confidence.", "Its electrons could fill whole bands, but these overlap the next by at least 1.72 eV."]}, "run_times": {"relaxation_and_ground_state": ["The learned potential PET-MAD, first guess at the structure, which DFT may not use (6 atoms): 11 s on 4 vCPUs (AMD EPYC).", "r²SCAN single point, 11 runs: from 8 s (6 atoms, 294 k-points, light settings) to 42 s (12 atoms, 144 k-points, spin-polarised, light settings) on 4 vCPUs (AMD EPYC), summing to 3.9 min.", "r²SCAN single point (12 atoms, 392 k-points, spin-polarised): 23 s on 16 vCPUs (AMD EPYC).", "r²SCAN relaxation, 3 runs (spin-polarised): from 12 s (6 atoms, 384 k-points, 5 steps) to 39 s (12 atoms, 392 k-points, 4 steps) on 16 vCPUs (AMD EPYC), summing to 65 s.", "r²SCAN single point with band energies (12 atoms, 392 k-points, bands at 130 k-points, spin-polarised): 43 s on 16 vCPUs (AMD EPYC).", "r²SCAN single point with density of states (12 atoms, 98 k-points, 784-point k-mesh for the density of states, spin-polarised): 18 s on 16 vCPUs (AMD EPYC).", "r²SCAN+SOC single point with density of states (12 atoms, 98 k-points, 784-point k-mesh for the density of states): 50 s on 16 vCPUs (AMD EPYC).", "Together these used 69 vCPU-minutes."]}}